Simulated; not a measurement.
{"formula": "SrHfGe2O7", "space_group": "C2", "property": "electric field gradients and quadrupole couplings", "method": {"name": "r²SCAN", "program": "dft", "known_error": "In our tests on 74 crystals, 83 quadrupole couplings of various elements lay typically 10% from the measured ones, and within 25% four times in five, though small ones can be far off."}, "notes": ["The gradients are for atoms at rest. Vzz is the tensor's principal value of largest size. A coupling is the size of eQVzz/h, for the isotope's tabulated quadrupole moment Q (Stone, IAEA, INDC(NDS)-0833, 2021). A site's number counts its element's sites in the structure's order.", "Spin–orbit coupling is left out, which can move the gradients at and beside Hf. In our tests it moved some heavy elements' by next to nothing, and Bi's in Bi₂Se₃ by over half.", "The remaining notes are on the crystal's structure and ground state.", "The gap in r²SCAN is typically 20 to 30% too narrow, by our tests."], "caution": "Some of these results are doubtful; see the notes after them.", "structure": {"cell": {"a": 7.2, "b": 8.835, "c": 4.846, "beta": 100.15}, "sites": [["Sr", "2a", 0, 0, 0], ["Hf", "2a", 0, 0.5949, 0], ["Ge", "4c", 0.2165, 0.2713, 0.4275], ["O", "2b", 0, 0.1935, 0.5], ["O", "4c", 0.1224, 0.7771, 0.2628], ["O", "4c", 0.1758, 0.439, 0.235], ["O", "4c", 0.2169, 0.6284, 0.7846]], "relaxed_in": "r²SCAN", "starting_structure": "a calculated one from the Open Quantum Materials Database"}, "values": {"sites": {"Sr": {"Vzz_1e21_V_per_m2": 11.7, "asymmetry": 0.85, "isotope": "87Sr", "quadrupole_coupling_size_MHz": 86.6, "highest_NQR_line_MHz": 13.6}, "Hf": {"Vzz_1e21_V_per_m2": -16.3, "asymmetry": 0.22, "isotope": "177Hf", "quadrupole_coupling_size_MHz": 1329, "highest_NQR_line_MHz": 283}, "Ge": {"Vzz_1e21_V_per_m2": 6.27, "asymmetry": 0.84, "isotope": "73Ge", "quadrupole_coupling_size_MHz": 29.7, "highest_NQR_line_MHz": 4.66}, "O1": {"Vzz_1e21_V_per_m2": 10.5, "asymmetry": 0.51, "Vzz_axis": "at 23° to its shortest bond (to Ge)", "isotope": "17O", "quadrupole_coupling_size_MHz": 6.5, "highest_NQR_line_MHz": 1.86}, "O2": {"Vzz_1e21_V_per_m2": 10.2, "asymmetry": 0.3, "Vzz_axis": "towards a neighbouring Ge", "isotope": "17O", "quadrupole_coupling_size_MHz": 6.3, "highest_NQR_line_MHz": 1.86}, "O3": {"Vzz_1e21_V_per_m2": 9.77, "asymmetry": 0.21, "Vzz_axis": "towards a neighbouring Ge", "isotope": "17O", "quadrupole_coupling_size_MHz": 6.05, "highest_NQR_line_MHz": 1.8}, "O4": {"Vzz_1e21_V_per_m2": 8.91, "asymmetry": 0.04, "Vzz_axis": "towards a neighbouring Ge", "isotope": "17O", "quadrupole_coupling_size_MHz": 5.52, "highest_NQR_line_MHz": 1.65}}}, "ground_state": {"method": "r²SCAN", "program": "dft", "energy_above_hull_meV_per_atom": 10, "magnetic_order": "none"}, "notes_on_the_results": {"notes": ["By Löwdin's projections, O1's p orbital along the axis of Vzz holds 1.51 electrons, and the two across it 1.78 each on average; O2's p orbital along the axis of Vzz holds 1.53 electrons, and the two across it 1.77 each on average; O3's p orbital along the axis of Vzz holds 1.53 electrons, and the two across it 1.77 each on average. These counts move charge from anions to cations, so they compare only between sites with like neighbours, and to about 0.03 electron. In our tests such counts followed large changes of a gradient, but not always those of about 10%.", "Where the asymmetry is near 1, Vzz's sign and axis say little."]}, "run_times": {"this_property": ["r²SCAN single point with electric field gradients (11 atoms, 288 k-points): 23 s on 4 vCPUs (AMD EPYC).", "r²SCAN single point (11 atoms, 288 k-points): 32 s on 4 vCPUs (AMD EPYC).", "Together these used 3.7 vCPU-minutes."]}}